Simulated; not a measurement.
{"formula": "CsTmZnSe3", "space_group": "Cmcm", "property": "lattice thermal conductivity", "of": {"temperature_K": 300}, "method": {"name": "the phonons' Boltzmann equation with three-phonon, four-phonon and isotope scattering, and wave-like tunnelling between branches, on forces from r²SCAN+rVV10", "program": "Our DFT code, phono3py 4.13 and FourPhonon 1.3, with our own scripts for the force constants", "known_error": "In our test of r²SCAN near 300 K on 44 crystals that are bonded in three dimensions, it lay typically 13% above single crystals' measured values and 50% above polycrystals', and one in ten was off by a factor of 2."}, "notes": ["The conductivity is a mean over directions, for the perfect lattice as it is at 0 K, whether or not that survives to this temperature.", "The force constants were fitted to the forces in 118 randomly displaced supercells, with Born charges found by perturbation theory in our DFT code with r²SCAN.", "The strongest bonds set the cubic forces' share, which says little of a loosely held atom.", "The carriers' medians are weighted by the heat that each mode carries, and that of the free path needn't be the product of the other two. These medians follow whichever modes still carry the heat, so more scattering can raise them.", "The carriers' speed along a direction is only its part that way, and the figures that name no direction are of the mean.", "Branches are counted from the lowest at each wavevector.", "The phonons' mesh has 750 wavevectors, and a listed mode's share of the heat is that of all its equivalent wavevectors together. The modes nearest Γ also stand for the longer waves that the mesh misses, so their shares, and those of the lowest frequencies, depend on the mesh.", "Tunnelling between branches is in the conductivity, and is left out of the shares of the heat and of the medians.", "The 4f levels of Tm, which scatter phonons and hold heat in a real crystal, are left out.", "An element's sites are numbered in the order in which the structure lists them.", "Wavevectors q are in the reciprocal axes of the conventional cell. After ≡ comes the shortest equivalent one.", "Our tests of these vibrations against measurement had no crystal with a partly filled 4f shell in the core.", "The remaining notes are on the crystal's structure and ground state.", "Tm is calculated as trivalent, with its 4f electrons held in the core, so their moment and levels are left out. Its PAW file is pslibrary's, regenerated with an added f projector that was set by agreement with VASP.", "Tm's empty 4f level may really lie below the conduction band, and narrow the gap.", "The gap in r²SCAN+rVV10 is usually too narrow, unless a real 4f level lies inside it."], "caution": "Some of these results are doubtful; see the notes after them.", "structure": {"cell": {"a": 4.08, "b": 15.806, "c": 10.761}, "sites": [["Cs", "4c", 0, 0.2583, 0.25], ["Tm", "4a", 0, 0, 0], ["Zn", "4c", 0, 0.5407, 0.25], ["Se", "4c", 0, 0.946, 0.25], ["Se", "8f", 0, 0.3822, 0.5556]], "relaxed_in": "r²SCAN+rVV10", "starting_structure": "a measured one from the Crystallography Open Database"}, "values": {"conductivity_W_per_m_K": 1.7, "conductivity_by_axis_W_per_m_K": {"a": 2.7, "b": 0.71, "c": 1.6}, "isotopically_pure_conductivity_W_per_m_K": 1.7, "conductivity_in_100_nm_grains_W_per_m_K": 1.3, "conductivity_by_axis_within_one_100_nm_grain_W_per_m_K": {"a": 2.1, "b": 0.52, "c": 1.2}, "frequency_below_which_heat_is_carried_in_100_nm_grains_cm-1": {"50%": 46, "90%": 135}, "percent_of_heat_by_the_lowest_three_branches_in_100_nm_grains": 45, "lattice_thermal_diffusivity_mm2_per_s": 1.2, "isochoric_heat_capacity_MJ_per_m3_K": 1.38, "heat_carriers": {"median_free_path_nm": 16, "median_speed_km_per_s": 1.5, "median_lifetime_ps": 11, "percent_of_heat_capacity_that_carries_half_the_heat": 2.3}, "heat_carriers_along_the_best_direction": {"median_speed_km_per_s": 1.2, "median_lifetime_ps": 10, "percent_of_heat_capacity_that_carries_half_the_heat": 1.9}, "heat_carriers_along_the_worst_direction": {"median_speed_km_per_s": 1.1, "median_lifetime_ps": 16, "percent_of_heat_capacity_that_carries_half_the_heat": 0.37}, "frequency_below_which_heat_is_carried_cm-1": {"50%": 39, "90%": 102}, "percent_of_heat_by_frequency_cm-1": {"0 to 20": 19, "20 to 40": 33, "40 to 60": 23, "60 to 80": 11, "80 to 100": 5, "100 to 120": 2, "120 to 140": 2, "140 to 160": 2, "over 160": 4}, "percent_of_heat_by_branch": {"1": 13, "2": 18, "3": 24, "4": 9, "5": 6, "6": 3, "7 to 36": 29}, "modes_that_carry_the_most_heat": [{"branch": 3, "at": "q = (1/15, 0, 0)", "equivalent_wavevectors": 2, "frequency_cm-1": 19, "speed_km_per_s": 3.5, "lifetime_ps": 75, "percent_of_heat": 3.6}, {"branch": 3, "at": "q = (1/15, 1/5, 0)", "equivalent_wavevectors": 4, "frequency_cm-1": 22, "speed_km_per_s": 3.3, "lifetime_ps": 26, "percent_of_heat": 1.7}, {"branch": 2, "at": "q = (0, 0, 1/5)", "equivalent_wavevectors": 2, "frequency_cm-1": 13, "speed_km_per_s": 2.0, "lifetime_ps": 82, "percent_of_heat": 1.6}, {"branch": 2, "at": "q = (1/15, 0, 0)", "equivalent_wavevectors": 2, "frequency_cm-1": 11, "speed_km_per_s": 2.1, "lifetime_ps": 91, "percent_of_heat": 1.5}, {"branch": 3, "at": "q = (1/15, 1/5, 1/5)", "equivalent_wavevectors": 8, "frequency_cm-1": 30, "speed_km_per_s": 2.8, "lifetime_ps": 15, "percent_of_heat": 1.4}, {"branch": 3, "at": "q = (0, 1/5, 0)", "equivalent_wavevectors": 2, "frequency_cm-1": 11, "speed_km_per_s": 2.6, "lifetime_ps": 82, "percent_of_heat": 1.4}, {"branch": 3, "at": "q = (0, 0, 1/5)", "equivalent_wavevectors": 2, "frequency_cm-1": 23, "speed_km_per_s": 3.2, "lifetime_ps": 27, "percent_of_heat": 1.3}, {"branch": 3, "at": "q = (1/15, 0, 1/5)", "equivalent_wavevectors": 4, "frequency_cm-1": 28, "speed_km_per_s": 3.0, "lifetime_ps": 22, "percent_of_heat": 1.3}], "heat_capacity_weighted_anharmonic_linewidth_percent_of_frequency": 1.7, "cubic_forces_at_classical_thermal_displacements_percent_of_harmonic": 20, "four_phonon_percent_of_heat_carrying_phonons_scattering": 13, "tunnelling_percent_of_conductivity": 5}, "ground_state": {"method": "r²SCAN+rVV10", "program": "our DFT code", "energy_above_hull_meV_per_atom": 0, "magnetic_order_without_4f_moments": "none"}, "notes_on_the_results": {"notes": ["The conductivity would be 17% higher without four-phonon scattering, and 2% lower in the relaxation-time approximation.", "Our own correction for the longest sound waves, which phono3py's mesh samples poorly, gives 9% of the conductivity.", "The grains' walls are taken to scatter every phonon. The conductivity in grains includes 0.08 W/(m K) of tunnelling, which was calculated again with the walls' scattering added to the modes' widths. The values by axis within one grain include tunnelling.", "Tunnelling isn't calculated again for the mean values without four-phonon scattering and with one isotope of each element, but is held at 0.08 W/(m K).", "By the fitted force constants, the lowest optical mode at Γ is 38 cm⁻¹, with 41% of its kinetic energy on Cs, 33% on Tm and 25% on Se (17% on Se2); and the lowest mode of the waves that double the cell, at the zone-boundary point q = (1, 0, 0) ≡ (0, 1, 0), is 21 cm⁻¹, moving the atoms mostly along c, with 45% of its kinetic energy on Se (25% on Se2 and 19% on Se1), 41% on Tm and 13% on Zn. Under 40 cm⁻¹ the fit can be off by tens of cm⁻¹, and can hide a weak instability. A mode can be low because its atoms are heavy, so these shares needn't show which atom is held most loosely.", "A separate calculation of its harmonic spectrum, by frozen waves, found no imaginary mode at its own wavevectors."]}, "run_times": {"this_property": ["Drawing of randomly displaced supercells: 2 s on 4 vCPUs (AMD EPYC).", "Our DFT code, r²SCAN+rVV10 single point, 122 runs: from 11 s (48 atoms, 4 k-points) to 60 s (60 atoms, 18 k-points) on 16 vCPUs (AMD EPYC), summing to 46 min.", "Our DFT code, r²SCAN DFPT permittivity and Born charges with their ground state (12 atoms, 81 k-points, 768-point k-mesh for the field's response in a reduced basis): 7.5 min on 16 vCPUs (AMD EPYC).", "phono3py and FourPhonon, phonon Boltzmann transport with three-phonon scattering and randomly sampled four-phonon processes, after a fit of force constants to given forces (12 atoms, 750 three-phonon q-points): 4.2 min on 16 vCPUs (AMD EPYC).", "Together these used 15 vCPU-hours."]}}